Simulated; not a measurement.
{"formula": "Sc2IrPd", "space_group": "P4/mmm", "property": "Mössbauer parameters", "of": {"nucleus": "193Ir"}, "method": {"name": "r²SCAN", "program": "dft", "known_error": "These runs use's own PAW data, which differ from the ground state's."}, "notes": ["Spin–orbit coupling is left out, which can move the gradients at and beside Ir. In our tests it moved some heavy elements' by next to nothing, and Bi's in Bi₂Se₃ by over half."], "values": {"sites": {"Ir": {"isomer_shift_mm_per_s": 1.65, "quadrupole_splitting_mm_per_s": -1.52, "Vzz_1e21_V_per_m2": -9.87, "asymmetry": 0, "Vzz_axis": "along c"}}}, "structure": {"cell": {"a": 4.635, "c": 3.192}, "sites": [["Sc", "2e", 0, 0.5, 0.5], ["Ir", "1a", 0, 0, 0], ["Pd", "1c", 0.5, 0.5, 0]], "relaxed_in": "r²SCAN", "starting_structure": "a calculated one from the Open Quantum Materials Database"}, "ground_state": {"method": "r²SCAN", "program": "dft", "energy_above_hull_meV_per_atom": 12, "magnetic_order": "none"}, "notes_on_the_results": {"notes": ["The parameters are for atoms at rest. Velocities are for the γ ray of 73 keV. The splitting has the sign of eQVzz, for the ground level's tabulated quadrupole moment Q of +751 mb (Stone, IAEA, INDC(NDS)-0833, 2021).", "By Löwdin's projections in the DFT code, Ir's d orbitals hold 8.15 electrons, and dxy + dx²−y² − (dxz + dyz)/2 − dz² is +0.05, with z along the axis of Vzz. These counts move charge from anions to cations, so they compare only between sites with like neighbours, and to about 0.03 electron. A positive imbalance makes Vzz more positive, but uneven p orbitals, which aren't counted, often outweigh it.", "The isomer shift is against Ir metal, from the density at the nucleus by a straight line that is fitted to the measured shifts of 7 sites. So few sites make the known error itself unsure, and five of them are complex ions, which we calculated in salts of our own choice.", "The remaining notes are on the crystal's structure and ground state.", "The crystal lies 12 meV per atom above another structure of this formula, one from the Materials Project in space group Fm-3m."]}, "run_times": {"this_property": ["r²SCAN single point with electric field gradients (4 atoms, 14,450 k-points): 2.4 min on 4 vCPUs (Intel Xeon).", "r²SCAN single point with electric field gradients on a coarser k-mesh as a check (4 atoms, 5,508 k-points): 55 s on 4 vCPUs (Intel Xeon).", "r²SCAN single point (4 atoms, 2,940 k-points): 23 s on 4 vCPUs (AMD EPYC).", "Together these used 15 vCPU-minutes."]}}